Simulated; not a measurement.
{"formula": "GaCrSe3", "space_group": "P2_1/m", "property": "magnetic ground state among collinear orders", "method": {"name": "r²SCAN+rVV10", "program": "dft", "known_error": "On insulators without a U in our tests, it told rightly whether a magnet has a net moment or is an antiferromagnet in 124 of 135, missed measured ordered moments by 0.4 μB on average, and gave an order to 9 of 22 that really have none. Its competing phases and elements may have used any of our builds. Put on one zero, their energies agreed within 0.13 meV per atom in nine of ten, but about one magnetic run in fifty ended in another state."}, "notes": ["The moments are spins alone, and a site's is that within a sphere whose radius is about 0.4 of its atom's shortest bond.", "A label such as Se1 counts that element's sites, in the structure's order.", "Without a U, the gap in r²SCAN+rVV10 of a compound with moments on an open d shell can be several times too narrow."], "caution": "Some of these results are doubtful; see the notes after them.", "structure": {"cell": {"a": 6.293, "b": 3.725, "c": 10.079, "beta": 97.06}, "sites": [["Ga", "2e", 0.0032, 0.25, 0.2438], ["Cr", "2e", 0.5358, 0.25, 0.6633], ["Se", "2e", 0.2674, 0.25, 0.4488], ["Se", "2e", 0.6287, 0.25, 0.2134], ["Se", "2e", 0.8361, 0.25, 0.858]], "relaxed_in": "r²SCAN+rVV10", "starting_structure": "a calculated one from the Alexandria database"}, "values": {"magnetic_order": "antiferromagnetic", "kind_of_order_is_decided_in_this_method": true, "net_moment_μB_per_formula_unit": 0.0, "site_moments_μB": {"Cr": [2.92, -2.92], "Se1": [0.08, -0.08], "Se2": [0.07, -0.07], "Se3": [0.05, -0.05]}, "list_of_orders": [{"order": "the ground state's order (spins opposed in none of the Cr–Cr pairs at 3.73 Å, none at 3.76 Å, all at 6.29 Å and none at 7.12 Å)", "energy_meV_per_magnetic_atom": -10.4}, {"order": "spins opposed in none of the Cr–Cr pairs at 3.73 Å, none at 3.76 Å, all at 6.29 Å and all at 7.12 Å", "energy_meV_per_magnetic_atom": -9.2}, {"order": "spins opposed in none of the Cr–Cr pairs at 3.73 Å, none at 3.76 Å, none at 6.29 Å and all at 7.12 Å", "energy_meV_per_magnetic_atom": -0.6}, {"order": "parallel spins", "energy_meV_per_magnetic_atom": 0}, {"order": "spins opposed in all of the Cr–Cr pairs at 3.73 Å, half at 3.76 Å, none at 6.29 Å and half at 7.12 Å", "energy_meV_per_magnetic_atom": 29}]}, "ground_state": {"method": "r²SCAN+rVV10", "program": "dft", "energy_above_hull_meV_per_atom": 57}, "notes_on_the_results": {"notes": ["By their coarse meshes of k-points, the list's energies can be several meV off.", "The crystal lies 57 meV per atom above another structure of this formula, a measured one (COD 1540345) in space group Pnma.", "Spins are parallel out to 3.76 Å, and opposed in all of the Cr–Cr pairs at 6.29 Å and in none at 6.47 Å. The spins form alternating (100) layers, 6.2 Å apart.", "This is the lowest state found from 11 collinear starts. The list's distances and energies, per Cr, are from rougher runs with fewer k-points, on the structure relaxed from parallel spins. With the two compared states relaxed and with the full k-points, this state lies 10.4 meV per Cr below parallel spins. The list leaves out further states, from +1.9 up."]}}